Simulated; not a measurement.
{"formula": "CrCl2", "space_group": "Pnnm", "property": "relaxed structure and ground state", "method": {"name": "r²SCAN", "program": "ABINIT 10.8.3", "in_general": "The crystal is relaxed with density functional theory in ABINIT, a plane-wave PAW code, using r²SCAN, a meta-GGA functional, with spin. DFT starts from a learned potential's guess (PET-MAD or PET-OMat) where that lies near the starting structure, and from the starting structure too where the guess goes far. A few collinear magnetic orders are tried wherever a moment survives, and the relaxation keeps the starting symmetry unless such an order lowers it. All this is at 0 K, for perfectly ordered crystals, without zero-point energy, spin–orbit coupling, a Hubbard U or long-range dispersion forces. ABINIT's PAW files are the JTH set, which was made with PBE."}, "values": {"volume_Å3_per_atom": 23.31, "density_g_per_cm3": 2.92, "formation_energy_eV_per_atom": -1.41, "band_gap_eV": 1.43, "least_direct_gap_eV": 1.51, "magnetic_order": "antiferromagnetic", "net_spin_moment_μB_per_formula_unit": 0.0, "largest_atomic_spin_moment_μB": 3.41}, "structure": {"cell": {"a": 6.048, "b": 6.706, "c": 3.448}, "sites": [["Cr", "2a", 0, 0, 0], ["Cl", "4g", 0.2768, 0.361, 0]], "relaxed_in": "r²SCAN", "starting_structure": "a measured one from the Crystallography Open Database", "before_relaxation": {"space_group": "Pnnm", "cell": {"a": 5.957, "b": 6.621, "c": 3.48}, "sites": [["Cr", "2a", 0, 0, 0], ["Cl", "4g", 0.27, 0.359, 0]]}}, "measured": ["Measured at an unlisted temperature: a = 5.957 Å, b = 6.621 Å and c = 3.480 Å (Tracy et al., Acta Crystallographica 14, 927, 1961; COD 2310476). The relaxed volume is 1.9% larger. In the measured cell, the relaxed fractional coordinates put every atom within 0.05 Å of its measured place."], "notes_on_the_results": {"notes": ["Relaxed CrCl₂: space group Pnnm, 6 atoms in the primitive cell, 23.31 Å³ per atom, 2.92 g/cm³", "Neighbours: Cr has 6 Cl (4 at 2.38 and 2 at 2.94 Å) [CrCl₆ octahedron, uneven bonds]. Cl has 3 Cr (2 at 2.38 and 1 at 2.94 Å, the nearest two 93° apart). The shortest Cr–Cr distance is 3.45 Å.", "Formation energy: −1.410 eV per atom, from antiferromagnetic bcc Cr (space group Im-3m) and Cl₂ molecules.", "Magnetism: antiferromagnetic, with no net moment. Spins are opposed in all of the Cr–Cr pairs at 3.45 Å and in half at 4.83 Å. The spins form alternating (011) layers, 3.1 Å apart. The moments within atomic spheres, whose radii are about 0.4 of each atom's shortest bond and so grow with it, are Cr ±3.41 μB.", "This is the lowest state found from six collinear starts (five more did not converge). On the structure relaxed from parallel spins, rougher runs with fewer k-points give the states these energies in meV per Cr, by the share of Cr–Cr pairs that are opposed: all at 3.49 Å, half at 4.82 Å, half at 6.05 Å and none at 6.65 Å, −6.0; all at 3.49 Å, half at 4.82 Å, none at 6.05 Å and none at 6.65 Å, −5.0; this order (all at 3.49 Å, half at 4.82 Å, none at 6.05 Å and all at 6.65 Å), −3.2; parallel, 0. With each relaxed and with the full k-points, this state lies 7.3 meV per Cr below parallel spins. The order that is lowest in the list ends 0.2 meV per Cr above this one. The list leaves out further states, from +4.5 up.", "This order strains the crystal by up to 0.7% and shifts atoms by up to 0.01 Å, which is averaged out in the structure above.", "Band gap (r²SCAN): 1.43 eV, indirect. The least direct gap is 1.51 eV. That is in the zone of the magnetic cell, which is twice as large as the crystal's primitive cell and folds its bands."]}, "run_times": {"this_calculation": ["ABINIT, r²SCAN single point, 9 runs (spin-polarised, light settings): from 73 s (6 atoms, 32 k-points) to 13 min (24 atoms, 15 k-points) on 16 vCPUs (AMD EPYC), summing to 39 min.", "The learned potential PET-OMat, finite-difference Hessian to precondition DFT's relaxation, 6 runs: from 10 s (6 atoms) to 16 s (24 atoms) on 4 vCPUs (AMD EPYC), summing to 72 s.", "ABINIT, r²SCAN relaxation, 7 runs (spin-polarised): from 13 min (6 atoms, 32 k-points, 8 steps) to 2.7 h (24 atoms, 15 k-points, 10 steps) on 16 vCPUs, summing to 6.8 h.", "ABINIT, r²SCAN single point, with its SCF unconverged, 10 runs (spin-polarised, light settings): from 68 min (12 atoms, 16 k-points) to 5.5 h (24 atoms, 15 k-points) on 16 vCPUs, summing to 22 h.", "ABINIT, check of an input that wasn't run, unfinished, 5 runs: 1 to 2 s each on 16 vCPUs, summing to 8 s.", "ABINIT, r²SCAN single point with band energies (12 atoms, 96 k-points, bands at 168 k-points, spin-polarised): 34 min on 16 vCPUs (Intel Xeon).", "Together these used 474 vCPU-hours."]}}